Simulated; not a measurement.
{"series": "The ions of WHₙCl, in the gas", "what_changes": "the number of H ligands, n", "about": "These values are gathered from the members' own records, and the series may have further members that aren't given here. A pair of members is compared in the methods that have both. The methods disagree on it if two put it in opposite orders, each by more than any stated margin, and it's otherwise too close to tell if one is within that margin. Signs are counted likewise. A percentage is null where the mean size is within the margin. Agreement between methods doesn't show that they're right.", "quantities": [{"quantity": "the vertical ionisation energy, in eV", "methods_and_checks": ["Single points in PySCF, in a triple-zeta basis with diffuse functions (quadruple zeta for CCSD(T)), on ωB97X-D3(BJ) structures, with a shared spin–orbit shift and, unless the value is vertical, zero-point energy. A member may never have been made. The check that follows covers only the members that are marked as within it. On 24 measured vertical ionisation energies of transition metals' compounds (d⁰ and d¹⁰ halides and oxides, metallocenes and two carbonyls), ωB97M-V is off by a mean of 0.22 eV (2.3%), which passes the limit of 5% that was set beforehand, as do its trends."], "members": [{"member": "WCl", "note": "The spin–orbit shift, which is only rough for a transition metal's ions, is 0.10 eV for this value.", "ωB97M-V": 8.08, "PBE0-D3(BJ)": 8.16, "r²SCAN-D4": 8.16, "B2GP-PLYP-D3(BJ)": 8.02, "CCSD(T)": 8.07}, {"member": "WHCl", "ωB97M-V": 8.37, "PBE0-D3(BJ)": 8.41, "r²SCAN-D4": 8.37, "B2GP-PLYP-D3(BJ)": 8.3, "CCSD(T)": 8.34}, {"member": "WH2Cl", "ωB97M-V": 8.6, "PBE0-D3(BJ)": 8.61, "r²SCAN-D4": 8.57, "B2GP-PLYP-D3(BJ)": 8.53, "CCSD(T)": 8.56}], "agreement": {"margin": 0.05, "all methods": {"on_each_member's_sign": {"agree": 3, "disagree": 0}, "on_each_pair's_order": {"agree": 3, "disagree": 0}}, "PBE0-D3(BJ) against ωB97M-V": {"on_each_member's_sign": {"agree": 3, "disagree": 0}, "on_each_pair's_order": {"agree": 3, "disagree": 0}, "mean_difference": 0.0433, "mean_absolute_difference_as_percent_of_the_mean_size": 0.5, "mean_absolute_difference_in_changes_between_members_as_percent_of_their_mean_size": 13.5}, "r²SCAN-D4 against ωB97M-V": {"on_each_member's_sign": {"agree": 3, "disagree": 0}, "on_each_pair's_order": {"agree": 3, "disagree": 0}, "mean_difference": 0.0167, "mean_absolute_difference_as_percent_of_the_mean_size": 0.4, "mean_absolute_difference_in_changes_between_members_as_percent_of_their_mean_size": 21.2}, "B2GP-PLYP-D3(BJ) against ωB97M-V": {"on_each_member's_sign": {"agree": 3, "disagree": 0}, "on_each_pair's_order": {"agree": 3, "disagree": 0}, "mean_difference": -0.0667, "mean_absolute_difference_as_percent_of_the_mean_size": 0.8, "mean_absolute_difference_in_changes_between_members_as_percent_of_their_mean_size": 1.9}, "CCSD(T) against ωB97M-V": {"on_each_member's_sign": {"agree": 3, "disagree": 0}, "on_each_pair's_order": {"agree": 3, "disagree": 0}, "mean_difference": -0.0267, "mean_absolute_difference_as_percent_of_the_mean_size": 0.3, "mean_absolute_difference_in_changes_between_members_as_percent_of_their_mean_size": 5.8}}}, {"quantity": "the adiabatic ionisation energy, in eV", "methods_and_checks": ["Single points in PySCF, in a triple-zeta basis with diffuse functions (quadruple zeta for CCSD(T)), on ωB97X-D3(BJ) structures, with a shared spin–orbit shift and, unless the value is vertical, zero-point energy. A member may never have been made. Each ion has the lowest form that any start reached. Other isomers weren't searched for, and may lie lower. The check that follows covers only the members that are marked as within it. On 23 measured adiabatic ionisation energies of transition metals' compounds (small oxides, carbonyls, Cp compounds and three monofluorides), ωB97M-V is off by a mean of 0.22 eV (2.9%), which passes the limit of 5% that was set beforehand, as do its trends."], "members": [{"member": "WCl", "note": "The spin–orbit shift, which is only rough for a transition metal's ions, is 0.11 eV for this value.", "ωB97M-V": 7.91, "PBE0-D3(BJ)": 7.97, "r²SCAN-D4": 7.98, "B2GP-PLYP-D3(BJ)": 7.84, "CCSD(T)": 7.91}, {"member": "WHCl", "ωB97M-V": 8.17, "PBE0-D3(BJ)": 8.22, "r²SCAN-D4": 8.18, "B2GP-PLYP-D3(BJ)": 8.11, "CCSD(T)": 8.18}, {"member": "WH2Cl", "ωB97M-V": 8.43, "PBE0-D3(BJ)": 8.44, "r²SCAN-D4": 8.41, "B2GP-PLYP-D3(BJ)": 8.36, "CCSD(T)": 8.43}], "agreement": {"margin": 0.05, "all methods": {"on_each_member's_sign": {"agree": 3, "disagree": 0}, "on_each_pair's_order": {"agree": 3, "disagree": 0}}, "PBE0-D3(BJ) against ωB97M-V": {"on_each_member's_sign": {"agree": 3, "disagree": 0}, "on_each_pair's_order": {"agree": 3, "disagree": 0}, "mean_difference": 0.04, "mean_absolute_difference_as_percent_of_the_mean_size": 0.5, "mean_absolute_difference_in_changes_between_members_as_percent_of_their_mean_size": 9.6}, "r²SCAN-D4 against ωB97M-V": {"on_each_member's_sign": {"agree": 3, "disagree": 0}, "on_each_pair's_order": {"agree": 3, "disagree": 0}, "mean_difference": 0.02, "mean_absolute_difference_as_percent_of_the_mean_size": 0.4, "mean_absolute_difference_in_changes_between_members_as_percent_of_their_mean_size": 17.3}, "B2GP-PLYP-D3(BJ) against ωB97M-V": {"on_each_member's_sign": {"agree": 3, "disagree": 0}, "on_each_pair's_order": {"agree": 3, "disagree": 0}, "mean_difference": -0.0667, "mean_absolute_difference_as_percent_of_the_mean_size": 0.8, "mean_absolute_difference_in_changes_between_members_as_percent_of_their_mean_size": 1.9}, "CCSD(T) against ωB97M-V": {"on_each_member's_sign": {"agree": 3, "disagree": 0}, "on_each_pair's_order": {"agree": 3, "disagree": 0}, "mean_difference": 0.00333, "mean_absolute_difference_as_percent_of_the_mean_size": 0.0, "mean_absolute_difference_in_changes_between_members_as_percent_of_their_mean_size": 1.9}}}, {"quantity": "the adiabatic electron affinity, in eV", "methods_and_checks": ["Single points in PySCF, in a triple-zeta basis with diffuse functions (quadruple zeta for CCSD(T)), on ωB97X-D3(BJ) structures, with a shared spin–orbit shift and, unless the value is vertical, zero-point energy. A member may never have been made. Each ion has the lowest form that any start reached. Other isomers weren't searched for, and may lie lower. The check that follows covers only the members that are marked as within it. On 36 measured adiabatic electron affinities of transition metals' compounds (mostly oxides and carbonyls, with only two halides), ωB97M-V is off by a mean of 0.20 eV (9.8%), which passes the limit of 12% that was set beforehand, as do its trends."], "members": [{"member": "WCl", "note": "The spin–orbit shift, which is only rough for a transition metal's ions, is 0.25 eV for this value.", "ωB97M-V": 1.68, "PBE0-D3(BJ)": 1.35, "r²SCAN-D4": 1.28, "B2GP-PLYP-D3(BJ)": 1.55, "CCSD(T)": 1.67}, {"member": "WHCl", "ωB97M-V": 1.36, "PBE0-D3(BJ)": 1.42, "r²SCAN-D4": 1.39, "B2GP-PLYP-D3(BJ)": 1.33, "CCSD(T)": 1.46}, {"member": "WH2Cl", "ωB97M-V": 1.52, "PBE0-D3(BJ)": 1.54, "r²SCAN-D4": 1.5, "B2GP-PLYP-D3(BJ)": 1.47, "CCSD(T)": 1.61}], "agreement": {"margin": 0.05, "all methods": {"on_each_member's_sign": {"agree": 3, "disagree": 0}, "on_each_pair's_order": {"agree": 1, "disagree": 2}}, "PBE0-D3(BJ) against ωB97M-V": {"on_each_member's_sign": {"agree": 3, "disagree": 0}, "on_each_pair's_order": {"agree": 1, "disagree": 2}, "mean_difference": -0.0833, "mean_absolute_difference_as_percent_of_the_mean_size": 9.0, "mean_absolute_difference_in_changes_between_members_as_percent_of_their_mean_size": 121.9}, "r²SCAN-D4 against ωB97M-V": {"on_each_member's_sign": {"agree": 3, "disagree": 0}, "on_each_pair's_order": {"agree": 1, "disagree": 2}, "mean_difference": -0.13, "mean_absolute_difference_as_percent_of_the_mean_size": 9.9, "mean_absolute_difference_in_changes_between_members_as_percent_of_their_mean_size": 134.4}, "B2GP-PLYP-D3(BJ) against ωB97M-V": {"on_each_member's_sign": {"agree": 3, "disagree": 0}, "on_each_pair's_order": {"agree": 3, "disagree": 0}, "mean_difference": -0.07, "mean_absolute_difference_as_percent_of_the_mean_size": 4.6, "mean_absolute_difference_in_changes_between_members_as_percent_of_their_mean_size": 31.2}, "CCSD(T) against ωB97M-V": {"on_each_member's_sign": {"agree": 3, "disagree": 0}, "on_each_pair's_order": {"agree": 3, "disagree": 0}, "mean_difference": 0.06, "mean_absolute_difference_as_percent_of_the_mean_size": 4.4, "mean_absolute_difference_in_changes_between_members_as_percent_of_their_mean_size": 34.4}}}, {"quantity": "the peak of the total cross section for ionisation by electrons, in Å²", "methods_and_checks": ["The binary-encounter-Bethe (BEB) model, on PySCF's Hartree–Fock orbitals with its threshold moved to DFT's ionisation energy, or on G₀W₀'s levels from ωB97X-D3(BJ). Both have core potentials beyond Ne. On 1 measured peak cross section of a transition metal's compound, BEB on Hartree–Fock's levels is off by 0.30 Å² (2.0%), but that is too few to judge."], "members": [{"member": "WCl", "BEB on Hartree–Fock's levels": 9.63, "BEB on G₀W₀'s levels": 10.7}, {"member": "WHCl", "BEB on Hartree–Fock's levels": 9.22, "BEB on G₀W₀'s levels": 10.5}, {"member": "WH2Cl", "BEB on Hartree–Fock's levels": 9.16, "BEB on G₀W₀'s levels": 10.5}], "agreement": {"BEB on G₀W₀'s levels against BEB on Hartree–Fock's levels": {"on_each_member's_sign": {"agree": 3, "disagree": 0}, "on_each_pair's_order": {"agree": 2, "disagree": 0, "too_close_to_tell": 1}, "mean_difference": 1.23, "mean_absolute_difference_as_percent_of_the_mean_size": 13.2, "mean_absolute_difference_in_changes_between_members_as_percent_of_their_mean_size": 57.4}}}, {"quantity": "the mean static electronic polarisability, in Å³", "methods_and_checks": ["ωB97M-V without its VV10 term, in PySCF, with all electrons in x2c-TZVPPall and diffuse functions. The polarisability is the electronic part alone, from the dipole in small static fields. The check that follows covers only the members that are marked as within it. On 16 measured polarisabilities (of hydrides, halides, three metallocenes and OsO4), ωB97M-V is off by a mean of 0.31 Å³ (3.6%), which passes the limit of 6% that was set beforehand, as do its trends."], "members": [{"member": "WCl", "ωB97M-V": 10.5}, {"member": "WHCl", "ωB97M-V": 9.67}, {"member": "WH2Cl", "ωB97M-V": 9.2}]}]}